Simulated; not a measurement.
{"series": "A metal's adatom takes a ligand from the terrace and desorbs (the element that it takes: F; the atoms of that element that it already has: 5; its other ligands, which are O atoms: 0; the atoms of that element on the cell's terrace: 4)", "what_changes": "the metal and its face", "about": "These values are gathered from the members' own records, and the series may have further members that aren't given here. A pair of members is compared in the methods that have both. The methods disagree on it if two put it in opposite orders, each by more than any stated margin, and it's otherwise too close to tell if one is within that margin. Signs are counted likewise. A percentage is null where the mean size is within the margin. Agreement between methods doesn't show that they're right.", "quantities": [{"quantity": "the reaction energy of the ligand's uptake, to the lowest adsorbed product found, in eV", "methods_and_checks": [{"for": ["Ir on Ir(111)", "Mo on Mo(110)", "Pt on Pt(111)", "Re on Re(0001)", "Ru on Ru(0001)", "W on W(110)"], "about": "Plane-wave PAW DFT on slabs in the DFT code, with no zero-point terms. A learned potential proposed the structures, r²SCAN+rVV10 converged them, and any other method is a single point on those. This sort of step hasn't been checked against measurements. In a related check of 14 measured bonds of H, O, Cl and I atoms to metals, r²SCAN+rVV10 overbound by a mean 12% (28% in the four with a halogen), where RPBE erred by 5%. RPBE has no dispersion term, so can put a state that dispersion binds, as it does a large adsorbed molecule, far too high. The methods' agreement is therefore also counted without it."}, {"for": ["Ru on Ru(10-10)"], "about": "Plane-wave PAW DFT on slabs in the DFT code, with no zero-point terms. A learned potential proposed the structures, r²SCAN+rVV10 converged them, and any other method is a single point on those. This sort of step hasn't been checked against measurements. In a related check of 14 measured bonds of H, O, Cl and I atoms to metals, r²SCAN+rVV10 overbound by a mean 12% (28% in the four with a halogen), where RPBE erred by 5%. The methods' agreement is therefore also counted without them."}], "members": [{"member": "Ir on Ir(111)", "note": "Its own record lists a doubt. It counts from a form of the surface 0.25 eV below the prepared one. In its adsorbed product the adatom has lifted clear of the terrace, so that product isn't like one in which it stays.", "r²SCAN+rVV10": 0.65, "rev-vdW-DF2": 0.53, "RPBE": -0.04}, {"member": "Mo on Mo(110)", "note": "Its own record lists a doubt. It counts from a form of the surface 0.24 eV below the prepared one.", "r²SCAN+rVV10": 1.33, "rev-vdW-DF2": 1.2}, {"member": "Pt on Pt(111)", "note": "Its own record lists a doubt. In its adsorbed product the adatom has lifted clear of the terrace, so that product isn't like one in which it stays. ", "r²SCAN+rVV10": 0.23, "rev-vdW-DF2": 0.12, "RPBE": -0.3}, {"member": "Re on Re(0001)", "note": "Its own record lists a doubt. It counts from a form of the surface 0.26 eV below the prepared one.", "r²SCAN+rVV10": 1.25, "rev-vdW-DF2": 0.96, "RPBE": 1.09}, {"member": "Ru on Ru(0001)", "note": "Its own record lists a doubt. In its adsorbed product the adatom has lifted clear of the terrace, so that product isn't like one in which it stays.", "r²SCAN+rVV10": 1.25, "rev-vdW-DF2": 1.25, "RPBE": 0.59}, {"member": "Ru on Ru(10-10)", "note": "Its own record lists a doubt.", "r²SCAN+rVV10": 2.22, "rev-vdW-DF2": 2.22, "RPBE": 1.94}, {"member": "W on W(110)", "r²SCAN+rVV10": 1.56, "rev-vdW-DF2": 1.46}]}, {"quantity": "the desorption energy of the lowest adsorbed product found, in eV", "methods_and_checks": [{"for": ["Ir on Ir(111)", "Mo on Mo(110)", "Pt on Pt(111)", "Re on Re(0001)", "Ru on Ru(0001)", "W on W(110)"], "about": "Plane-wave PAW DFT on slabs in the DFT code, with no zero-point terms. A learned potential proposed the structures, r²SCAN+rVV10 converged them, and any other method is a single point on those. This sort of step hasn't been checked against measurements. In a related check of 14 measured bonds of H, O, Cl and I atoms to metals, r²SCAN+rVV10 overbound by a mean 12% (28% in the four with a halogen), where RPBE erred by 5%. RPBE has no dispersion term, so can put a state that dispersion binds, as it does a large adsorbed molecule, far too high. The methods' agreement is therefore also counted without it."}, {"for": ["Ru on Ru(10-10)"], "about": "Plane-wave PAW DFT on slabs in the DFT code, with no zero-point terms. A learned potential proposed the structures, r²SCAN+rVV10 converged them, and any other method is a single point on those. This sort of step hasn't been checked against measurements. In a related check of 14 measured bonds of H, O, Cl and I atoms to metals, r²SCAN+rVV10 overbound by a mean 12% (28% in the four with a halogen), where RPBE erred by 5%. The methods' agreement is therefore also counted without them."}], "members": [{"member": "Ir on Ir(111)", "note": "Its own record lists a doubt. In its adsorbed product the adatom has lifted clear of the terrace, so that product isn't like one in which it stays.", "r²SCAN+rVV10": 2.69, "rev-vdW-DF2": 2.08, "RPBE": 0.74}, {"member": "Mo on Mo(110)", "note": "Its own record lists a doubt.", "r²SCAN+rVV10": 4.29, "rev-vdW-DF2": 3.52, "RPBE": 1.85}, {"member": "Pt on Pt(111)", "note": "Its own record lists a doubt. In its adsorbed product the adatom has lifted clear of the terrace, so that product isn't like one in which it stays. ", "r²SCAN+rVV10": 3.58, "rev-vdW-DF2": 2.67, "RPBE": 1.4}, {"member": "Re on Re(0001)", "note": "Its own record lists a doubt.", "r²SCAN+rVV10": 2.72, "rev-vdW-DF2": 2.1, "RPBE": 0.33}, {"member": "Ru on Ru(0001)", "note": "Its own record lists a doubt. In its adsorbed product the adatom has lifted clear of the terrace, so that product isn't like one in which it stays.", "r²SCAN+rVV10": 5.15, "rev-vdW-DF2": 4.22, "RPBE": 3.11}, {"member": "Ru on Ru(10-10)", "note": "Its own record lists a doubt.", "r²SCAN+rVV10": 4.73, "rev-vdW-DF2": 3.86, "RPBE": 2.29}, {"member": "W on W(110)", "r²SCAN+rVV10": 2.34, "rev-vdW-DF2": 1.64, "RPBE": 0.07}], "agreement": {"margin": 0.03, "all methods but RPBE": {"on_each_member's_sign": {"agree": 7, "disagree": 0}, "on_each_pair's_order": {"agree": 20, "disagree": 0, "too_close_to_tell": 1}}, "all methods": {"on_each_member's_sign": {"agree": 7, "disagree": 0}, "on_each_pair's_order": {"agree": 20, "disagree": 0, "too_close_to_tell": 1}}, "rev-vdW-DF2 against r²SCAN+rVV10": {"on_each_member's_sign": {"agree": 7, "disagree": 0}, "on_each_pair's_order": {"agree": 20, "disagree": 0, "too_close_to_tell": 1}, "mean_difference": -0.773, "mean_absolute_difference_as_percent_of_the_mean_size": 21.2, "mean_absolute_difference_in_changes_between_members_as_percent_of_their_mean_size": 12.1}, "RPBE against r²SCAN+rVV10": {"on_each_member's_sign": {"agree": 7, "disagree": 0}, "on_each_pair's_order": {"agree": 20, "disagree": 0, "too_close_to_tell": 1}, "mean_difference": -2.24, "mean_absolute_difference_as_percent_of_the_mean_size": 61.6, "mean_absolute_difference_in_changes_between_members_as_percent_of_their_mean_size": 17.6}}}, {"quantity": "the reaction energy, to the product in the gas, in eV", "methods_and_checks": [{"for": ["Ir on Ir(111)", "Mo on Mo(110)", "Pt on Pt(111)", "Re on Re(0001)", "Ru on Ru(0001)", "W on W(110)"], "about": "Plane-wave PAW DFT on slabs in the DFT code, with no zero-point terms. A learned potential proposed the structures, r²SCAN+rVV10 converged them, and any other method is a single point on those. This sort of step hasn't been checked against measurements. In a related check of 14 measured bonds of H, O, Cl and I atoms to metals, r²SCAN+rVV10 overbound by a mean 12% (28% in the four with a halogen), where RPBE erred by 5%. RPBE has no dispersion term, so can put a state that dispersion binds, as it does a large adsorbed molecule, far too high. The methods' agreement is therefore also counted without it."}, {"for": ["Ru on Ru(10-10)"], "about": "Plane-wave PAW DFT on slabs in the DFT code, with no zero-point terms. A learned potential proposed the structures, r²SCAN+rVV10 converged them, and any other method is a single point on those. This sort of step hasn't been checked against measurements. In a related check of 14 measured bonds of H, O, Cl and I atoms to metals, r²SCAN+rVV10 overbound by a mean 12% (28% in the four with a halogen), where RPBE erred by 5%. The methods' agreement is therefore also counted without them."}], "members": [{"member": "Ir on Ir(111)", "note": "Its own record lists a doubt. It counts from a form of the surface 0.25 eV below the prepared one. In its adsorbed product the adatom has lifted clear of the terrace, so that product isn't like one in which it stays.", "r²SCAN+rVV10": 3.34, "rev-vdW-DF2": 2.61, "RPBE": 0.7}, {"member": "Mo on Mo(110)", "note": "Its own record lists a doubt. It counts from a form of the surface 0.24 eV below the prepared one.", "r²SCAN+rVV10": 5.61, "rev-vdW-DF2": 4.72, "RPBE": 3.26}, {"member": "Pt on Pt(111)", "note": "Its own record lists a doubt. In its adsorbed product the adatom has lifted clear of the terrace, so that product isn't like one in which it stays. ", "r²SCAN+rVV10": 3.81, "rev-vdW-DF2": 2.79, "RPBE": 1.09}, {"member": "Re on Re(0001)", "note": "Its own record lists a doubt. It counts from a form of the surface 0.26 eV below the prepared one.", "r²SCAN+rVV10": 3.96, "rev-vdW-DF2": 3.06}, {"member": "Ru on Ru(0001)", "note": "Its own record lists a doubt. In its adsorbed product the adatom has lifted clear of the terrace, so that product isn't like one in which it stays.", "r²SCAN+rVV10": 6.4, "rev-vdW-DF2": 5.47, "RPBE": 3.71}, {"member": "Ru on Ru(10-10)", "note": "Its own record lists a doubt.", "r²SCAN+rVV10": 6.95, "rev-vdW-DF2": 6.08, "RPBE": 4.23}, {"member": "W on W(110)", "r²SCAN+rVV10": 3.9, "rev-vdW-DF2": 3.1, "RPBE": 1.47}]}]}